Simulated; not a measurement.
{"formula": "Dy2OS2", "space_group": "P2_1/c", "property": "point defect", "of": {"defect": "interstitial S"}, "method": {"name": "r²SCAN supercell at one k-point, searched from several starting structures in PBEsol, relaxed in VASP, given its energies by single points in our DFT code, corrected for its size, and set against HSE06's band edges", "program": "VASP 6.6.1 for the supercells' structures, with our DFT code for their energies, our DFT code for the band edges and the permittivity, and pydefect 0.10.1 for the correction", "known_error": "This sort of defect wasn't checked systematically, but donors' levels deeper than 0.1 eV were 0.4 eV from measured ones on average, and anion vacancies' 0.6 eV; formation energies were 0.5 eV off for Schottky and Frenkel pairs, nearly all in halides, and a like calculation of neutral oxygen vacancies was 0.8 eV off. All those tests but the oxygen vacancies' had VASP's energies for the supercells, and not our DFT code's. The cells weren't relaxed again in our DFT code, which would usually change the energies only slightly. A capture's relaxation and emission peak are more sensitive to that."}, "notes": ["Aligned by the mean electrostatic potential, HSE06's valence-band top lies 0.41 eV below r²SCAN's, and its conduction-band bottom 0.18 eV above r²SCAN's, whose gap is 2.96 eV with the supercell's settings. The 4f electrons of Dy are held in the core, so any band edge, level or trapping that they would bring is left out. Unless it is said below, a deep level stays put while those edges move, so its depth changes by that edge's shift.", "The remaining notes are on the crystal's structure and ground state.", "Dy is calculated as trivalent, with its 4f electrons held in the core, so their moment and levels are left out. Its PAW file is pslibrary's, regenerated with an added f projector that was set by agreement with VASP.", "The gap in r²SCAN is usually too narrow, but the 4f levels that are left out, above all Pr's and Tb's, can really lie inside a wide gap, and make the real one narrower still."], "values": {"host_band_gap_eV": 3.54, "stable_charges": [2, 0, -2], "further_charges_may_be_stable": true, "transition_levels": [{"charges": "+2/0", "above_valence_band_eV": 0.46, "below_conduction_band_eV": 3.08}, {"charges": "0/-2", "above_valence_band_eV": 2.4, "below_conduction_band_eV": 1.14}], "formation_energy_with_fermi_level_at_valence_band_top_eV": {"+2": 0.5, "+1": 1.04, "0": 1.43, "-1": 4.1, "-2": 6.24}, "formation_energy_with_fermi_level_in_mid_gap_eV": 1.43, "growth_for_these_energies": {"favours_the_defect": "most", "chemical_potentials_from_elements_at_0_K_eV": {"S": -0.04}, "in_equilibrium_with": ["the phases into which the crystal would decompose, in its place", "solid Dy₂S₃ (structure by analogy)", "solid Dy₆S₁₁ (structure by analogy)"]}, "opposite_growth": {"chemical_potentials_from_elements_at_0_K_eV": {"S": -2.63}, "in_equilibrium_with": ["the phases into which the crystal would decompose, in its place", "solid Dy₂S₃ (structure by analogy)", "solid Dy₅S₇ from the Materials Project"], "adds_to_formation_energy_eV": 2.58}, "capture_of_a_carrier": {"charge_before": -2, "captures": "hole", "zero_phonon_line_eV": 2.14, "relaxation_energy_eV": 0.92, "mean_phonon_energy_meV": 30, "huang_rhys_factor": null, "classical_barrier_to_nonradiative_capture_eV": null, "emission_peak_if_radiative_eV": 1.22, "emission_width_at_300_K_eV": 0.54}}, "structure": {"cell": {"a": 8.256, "b": 6.879, "c": 6.849, "beta": 99.44}, "sites": [["Dy", "4e", 0.0763, 0.1434, 0.3218], ["Dy", "4e", 0.3613, 0.5539, 0.2497], ["O", "4e", 0.1166, 0.0871, 0.6498], ["S", "4e", 0.1801, 0.6344, 0.5754], ["S", "4e", 0.4236, 0.2229, 0.4697]], "relaxed_in": "r²SCAN", "starting_structure": "a measured one from the Crystallography Open Database"}, "ground_state": {"method": "r²SCAN", "program": "our DFT code", "energy_above_hull_meV_per_atom": 9, "magnetic_order_without_4f_moments": "none"}, "notes_on_the_results": {"notes": ["Charges from +2 to −2 were calculated, in a supercell of 60 atoms whose images lie 9.7 Å apart. There, at one mean-value k-point, away from Γ, VASP relaxed a range of defect structures with PBEsol, and then, with r²SCAN, the best at each charge that the defect held. A relaxation stops, often at its first step in the second functional, once it is predicted to gain under 4 meV more in the first or 8 meV in the second, and that gain is counted. One that runs out of steps may have up to 50 meV left. The size correction (after Kumagai and Oba) uses a static permittivity of 15.8 to 16.8 by axis.", "The formation energies and levels are from single points in our DFT code with r²SCAN, at the same k-point, on the structures that VASP relaxed: the perfect cell's and the defect's at charges of +2, +1, 0, −1 and −2, and also as the trapped hole distorts it. The elements' energies are our DFT code's too, as the chemical potentials are. The structures, the spins, the orbitals that decide which states count and the relaxation that follows a capture are VASP's. So are r²SCAN's own gap and band edges above. The further structures were compared by VASP's energies too. Our DFT code holds the 4f electrons of Dy in the core too, with an f projector that was set by agreement with VASP.", "The level (+2/0) takes more than one electron at once, but there the charge +1 lies 0.07 eV higher, so near that a negative U isn't shown. The level (0/−2) takes more than one electron at once (negative U), and there the charge −1 lies 0.27 eV higher.", "At a charge of −2, it has 4 Dy at 2.52 to 3.01 Å and 3 S at 2.79 to 3.04 Å, and one S atom has moved 1.3 Å away from it. At a charge of 0, it has 1 S at 2.07 Å, and one S atom has moved 0.8 Å away from it. At a charge of +2, it has 2 S at 2.08 to 2.12 Å.", "These energies put the crystal 9 meV per atom above its competing phases of other formulas, which is within the functional's error, so it is taken as level with them, which narrows the chemical potentials' range or fixes them. From its element at 0 K, whatever else that would form, it costs 0.05 eV less.", "At a charge of −2 the defect can capture a hole from the valence-band top, which frees 2.14 eV. The atoms then move, and give 0.92 eV to phonons, so the emission peaks at 1.22 eV. Of that relaxation, 0.19 eV is the correction for the cell's size, mostly for the ions' polarisation beyond it. The motion and its forces are only those within the cell. By the forces that set off that motion, the phonons' mean energy is 30 meV. That makes the band 0.39 eV wide at half its height in the cold, and 0.54 eV at 300 K. The classical barrier to capture and the Huang–Rhys factor are too sensitive to the small forces that were left on the initial structure to be given. Any error in HSE06's gap passes into these energies. This capture is at the level (−1/−2), 2.14 eV above the valence-band top and 1.41 eV below the conduction-band bottom. That isn't among the levels above, since the state at a charge of −1 misses being stable by 0.27 eV where it comes nearest. In that state, with one unpaired electron and 63% of the atoms' spin on two S, it has 2 S at 2.48 to 2.79 Å and 3 Dy at 2.60 to 2.88 Å, and one S atom has moved 1.0 Å away from it. Stiff modes rule the phonons' mean energy, so a Huang–Rhys factor made from it would be a lower bound. In our tests in GaN, this method's emission peaks were 0.15 to 0.9 eV too low.", "Its structures include those of a second search, for the crystal's doping limits, which chooses its own starting structures and charges. The best structure at a charge of −2 came from the search for a trapped hole, one of whose distortions stays when the hole is taken out. That search was then made again. Each of those new best structures, as PBEsol had it, was also relaxed at the charges beside its own, which gave no clearly lower state in which the defect holds its charge. Such a structure was kept in place of the first search's only if r²SCAN put it over 0.05 eV lower, both with and without the size correction and the band edges' moves. As a check, the structure that traps the hole was relaxed in r²SCAN without it, at a charge of −2. It ended level with the state that is counted, or 0.01 eV below it with the size correction. The values leave that gain out.", "O₂ is taken as no richer than at 1000 K and 1 bar, and all else is at 0 K. With the Fermi level less than 0.42 eV below the conduction-band bottom its energy is below zero, so it would form until it had pushed the Fermi level back.", "Each charge's spin was chosen at a k-point that splits degenerate levels, and in PBEsol unless another came close there, so a higher one may be the true one. Only its likeliest places were calculated, so a lower one may have been missed. Only the nearest neighbours are listed, so longer bonds may be left out. HSE06 often makes so wide a gap too narrow, by a few tenths of an eV or, in the widest, by over 2 eV, so levels may lie further from one edge or both than is given, and one just inside the true gap may be missed. The edges' error also passes into the formation energies of charged states, and of those with a shallow or localised carrier."]}, "run_times": {"this_property": ["Our DFT code, r²SCAN single point (20 atoms, 30 k-points): 12 s on 4 vCPUs (AMD EPYC).", "Our DFT code, HSE06 single point with band energies (20 atoms, 30 k-points, bands at 1 k-point): 2.5 min on 16 vCPUs (AMD EPYC).", "Our DFT code, r²SCAN single point with band energies (20 atoms, 54 k-points, bands at 4 k-points): 19 s on 4 vCPUs (AMD EPYC).", "Our DFT code, r²SCAN DFPT Γ-point phonons, permittivity and Born charges with their ground state (20 atoms, 30 k-points, 288-point k-mesh for the field's response in a reduced basis): 11 min on 16 vCPUs (AMD EPYC).", "pydefect, finite-size charge corrections, 39 runs: 2 to 6 s each on 4 vCPUs, summing to 1.9 min.", "Our DFT code, r²SCAN single point, 7 runs (1 k-point): from 11 s (60 atoms) to 27 s (61 atoms, charged cell) on 16 vCPUs (Intel Xeon), summing to 2.1 min.", "Our DFT code, r²SCAN single point with band energies (20 atoms, 54 k-points, bands at 13 k-points): 17 s on 16 vCPUs (Intel Xeon).", "Its runs, timed or not, include those on the perfect crystal, and any on an element, but not those behind its hull of competing phases."]}}